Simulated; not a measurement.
{"fragment": "CH2CCHC", "formula": "C4H3", "face": "NiSi(111)", "about": "Part of a network of reactions for the thermal atomic layer deposition of NiSi on itself. The slab was cut from the crystal at rev-vdW-DF2's lattice (a = 5.156, b = 3.364, c = 5.600 Å), and is 8.2 Å thick, with its lowest 57% of atoms held and Ni and Si outermost. In rev-vdW-DF2 it had the lowest surface energy, by only 1 to 3%, of 39 endings of 9 low-index faces that aren't polar, each in its smallest cell, at chemical potentials midway between those of the film's equilibria with its two neighbouring solids. In rev-vdW-DF2's tests of this slab with Cl, CO and an adatom, a finer k-mesh than the energies' moved an energy of adsorption by up to 0.01 eV (0.8%), a wider cell (where the site was the same) by 0.009 eV (0.7%), and more held layers by 0.03 eV (2.3%), where the percentages are of those energies' mean size.", "method": "Plane-wave PAW DFT. rev-vdW-DF2 made the structures and vibrations, from starts that learned potentials proposed, and r²SCAN+rVV10, optB88-vdW and RPBE are single points on those structures. optB88-vdW is close kin to rev-vdW-DF2, so their agreement shows little, and RPBE has no dispersion, so it binds large fragments too weakly. A star marks what is adsorbed. Each fragment is alone in its cell on a clean face, where a film that grows is crowded and rough. Energies are electronic, with no zero-point energy unless they say so. The slab is Ni42Si48, with its lowest 51 atoms held, in a cell of 1.16 nm² by 25 Å, with a dipole correction. Its k-mesh is 2×2 shifted for structures and 3×3 shifted for energies, which are extrapolated from a Gaussian smearing of 0.2 eV. Each energy had a search for lower electronic states. rev-vdW-DF2's also tested for a magnet, and the other methods have spin only where it found one. Free molecules and solids were relaxed in rev-vdW-DF2 too, in cells and meshes of their own, and each method has one cutoff for them and the slab. Atoms count as bonded within 1.22 times the sum of their covalent radii plus 0.1 Å, and hollows of different stacking aren't told apart. Wavenumbers are with the slab held still, so by the reduced mass the stretch of a bond to one of its atoms is too low, by up to about half where that atom is much the lighter.", "search": "The learned potential PET-MAD relaxed 112 starts, which were made by docking it at random sites. It then tried 64 changes to the lowest. Another learned potential relaxed 144 more starts. DFT relaxed 5 of the proposed structures.", "known_errors": ["Against 9 binding energies of H, O and small molecules on Ru, Rh and Ir, derived from measurements, the mean absolute error was 0.33 eV (29% of the mean size) in rev-vdW-DF2, 0.49 (43%) in r²SCAN+rVV10, 0.33 (29%) in optB88-vdW and 0.29 (25%) in RPBE. In rev-vdW-DF2, all of them were too strong. RPBE's error is mostly that of NH₃ and two alkanes, which it binds too weakly or not at all. In rev-vdW-DF2, 7 differences between them of over 0.2 eV (0.61 on average) were 25% off, and 100% had the right sign. So rev-vdW-DF2 missed our pass mark (0.2 eV and 25%, with differences under 50% off and 85% right in sign). Trends between faces are barely tested. No measured case had a halogen, a precursor or a large ligand, or was on Mo or a compound.", "A random 75 early fragments were searched again, about three times as hard and from another seed. In rev-vdW-DF2 that found a state over 0.1 eV lower (3% of a mean formation energy) in 6 of them, by at most 0.8 eV. The larger ones among them had had about 50 to 65 starts on PET-MAD, where later ones have 112."], "first_starts_that_became_something_else_on_PET-MAD": {"cyclo[C(CH2)CCH]*": 5}, "formation_energy_eV": {"reaction": "4 CH4(g) → CH2CCHC* + 6.5 H2(g)", "rev-vdW-DF2": 4.54, "r²SCAN+rVV10": 4.91, "optB88-vdW": 4.57, "RPBE": 5.92, "range": "1.38 eV, 28% of their mean size (0.37 eV without RPBE)", "signs": "agree"}, "in_rev-vdW-DF2": {"bonded": "C to 1 Ni and 2 Si; C to 1 Si; C to 1 Ni and 1 Si; C to 1 Ni", "bonds_to_the_slab_Å": {"C1–Si(s)": [1.85, 1.88], "C1–Ni(s)": [2.09], "C2–Si(s)": [2.0], "C4–Si(s)": [1.9], "C4–Ni(s)": [2.18], "C5–Ni(s)": [2.19]}, "own_bonds_Å": {"C1–C2": 1.51, "C2–H3": 1.1, "C2–C4": 1.53, "C4–C5": 1.4, "C5–H6": 1.09, "C5–H7": 1.1}, "bader_charge_e": -2.73, "bader_charges_e": {"C1": -1.53, "C2": -0.47, "H3": 0.03, "C4": -0.72, "C5": -0.12, "H6": 0.05, "H7": 0.04}, "work_function_eV": {"clean": 4.92, "with_it": 4.51}, "d_band_centre_of_the_bonded_atoms_when_clean_eV": -2.1, "largest_move_of_a_slab_atom_Å": 0.42, "poses_and_their_eV_above_it_on_the_structures_mesh": [["C to 1 Ni and 2 Si; C to 1 Si; C to 1 Ni and 1 Si; C to 1 Ni", 0.0], ["C to 1 Ni and 2 Si; C to 1 Ni; C to 1 Ni and 1 Si; C to 1 Si", 0.13], ["C to 1 Ni and 2 Si; C to 1 Ni; C to 2 Si; C to 1 Si", 0.34], ["C to 1 Ni and 2 Si; C to 1 Ni (×2); C to 1 Ni and 1 Si", 0.36], ["C to 1 Ni and 2 Si; C to 1 Si (×2)", 0.57]], "structure_Å": "C1 0.00 0.00 0.26; C2 -0.09 -1.22 1.15; H3 0.16 -1.04 2.21; C4 -1.44 -1.94 1.05; C5 -2.47 -1.62 1.94; H6 -3.27 -2.32 2.16; H7 -2.34 -0.79 2.64; Ni(s) 0.64 -0.69 -1.60; Si(s) -1.52 0.45 -0.69; Si(s) 1.58 0.93 -0.18; Si(s) 1.28 -2.17 0.06; Si(s) -1.74 -3.33 -0.21; Ni(s) -3.15 -1.24 -0.11"}, "run_times": ["a search for a fragment's poses with the learned potential PET-MAD (97 atoms): 676 s on 16 vCPUs (AMD EPYC).", "relaxations with a learned potential, and not DFT (97 atoms): 26 s on one shared H100.", "rev-vdW-DF2 relaxation of a slab, 6 runs (90 to 97 atoms): 40 to 156 s each on 16 vCPUs (AMD EPYC, Intel Xeon).", "rev-vdW-DF2 single point on a slab, with a search for lower electronic states, 3 runs (90 to 97 atoms): 27 to 290 s each on 16 vCPUs (AMD EPYC).", "r²SCAN+rVV10 single point on a slab, with a search for lower electronic states, 2 runs (90 to 97 atoms): 126 to 266 s each on 16 vCPUs (AMD EPYC).", "optB88-vdW single point on a slab, with a search for lower electronic states, 2 runs (90 to 97 atoms): 44 to 65 s each on 16 vCPUs (AMD EPYC).", "RPBE single point on a slab, with a search for lower electronic states, 2 runs (90 to 97 atoms): 29 to 64 s each on 16 vCPUs (AMD EPYC).", "rev-vdW-DF2 force constants of an adsorbate by finite differences in the DFT code, 2 runs (97 atoms): 327 to 351 s each on 16 vCPUs (AMD EPYC)."]}